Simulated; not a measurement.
{"formula": "Na3MgHP2O8", "space_group": "P-1", "property": "spin–orbit splittings at the band edges", "method": {"name": "r²SCAN with spin–orbit coupling", "program": "dft", "known_error": "In our tests on 11 semiconductors with no atom heavier than tellurium, r²SCAN's split-off energies were typically 5% under the measured ones (in Carrier and Wei, arXiv:cond-mat/0403409), while its gaps are usually too narrow, and its spin splittings have had only one test against measurement (Sakano et al., arXiv:1205.3005)."}, "notes": ["The bands, and so the gap, were made self-consistent with spin–orbit coupling, with no atom moved.", "The crystal has an inversion, which with time reversal keeps every level twofold, so no band's spins are split.", "The remaining notes are on the crystal's structure and ground state.", "The gap in r²SCAN is typically 20 to 30% too narrow, by our tests."], "values": {"r²SCAN_gap_without_the_coupling_eV": 5.84, "r²SCAN_gap_with_the_coupling_eV": 5.84, "valence_top_at": "Γ", "conduction_bottom_at": "Γ", "valence_spin_splitting_meV": 0, "valence_spin_splitting_coefficient_α_eV_Å": 0, "conduction_spin_splitting_meV": 0, "conduction_spin_splitting_coefficient_α_eV_Å": 0}, "structure": {"cell": {"a": 5.148, "b": 5.196, "c": 6.806, "alpha": 90.42, "beta": 91.74, "gamma": 117.17}, "sites": [["Na", "1a", 0, 0, 0], ["Na", "2i", 0.3375, 0.7029, 0.713], ["Mg", "1b", 0, 0, 0.5], ["H", "1c", 0, 0.5, 0], ["P", "2i", 0.3384, 0.6451, 0.2568], ["O", "2i", 0.2114, 0.3177, 0.2887], ["O", "2i", 0.2146, 0.783, 0.4006], ["O", "2i", 0.2414, 0.6863, 0.0428], ["O", "2i", 0.3269, 0.2078, 0.7275]], "relaxed_in": "r²SCAN", "starting_structure": "a measured one from the Crystallography Open Database"}, "ground_state": {"method": "r²SCAN", "program": "dft", "energy_above_hull_meV_per_atom": 0, "magnetic_order": "none"}, "notes_on_the_results": {"notes": ["Without the coupling, neither edge is a threefold level that lies clear of the other bands, so no split-off energy is given."]}, "run_times": {"this_property": ["r²SCAN+SOC single point with band energies (15 atoms, 75 k-points, with a search for the band edges over many further k-points): 16 s on 16 vCPUs (AMD EPYC)."]}}